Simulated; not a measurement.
{"material": "amorphous TiO₂", "defect": "Bi in place of Ti", "method": "These results are calculated by density functional theory, in the hybrid HSE06 unless a key names another functional. The film is modelled by 6 periodic cells, with no surface, which were chosen from 8 for a low energy and a wide gap. First the learned potential PET-MAD-S 1.6 quenched them from the melt at about 50 K/ps, with springs to keep hot anions from pairing. r²SCAN then aged each by keeping whichever of over 100 local disturbances lowered it, and r²SCAN+rVV10 relaxed it to zero stress. Plain r²SCAN then relaxed its atoms once more. Each site is a random Ti atom of a cell. The film only relaxes about the defect, and isn't melted or annealed with it, so an impurity that was there during growth may be bonded otherwise. Our plane-wave PAW DFT code relaxed each charge at fixed volume and spin, first in r²SCAN (500 eV) from distorted starts and from the neighbouring charges' structures, and then in HSE06 (450 eV) from the best of those, at Γ. Spin–orbit coupling and zero-point motion are left out. Charged cells have Kumagai and Oba's correction, and vertical levels that of Gake et al., both in our own code, with the film's dielectric constants from perturbation theory in r²SCAN, at Γ in one to three of its cells.", "known_error": "In our tests, mostly on vacancies, H and main-group guests in oxides and nitrides, a site's thermodynamic level in HSE06 moved by 0.05 eV in VASP at the same structures (root mean square), by 0.2 in a cell four times as large, and by 0.2 with 60% more starts, which moved a mean of six sites by 0.1. Most hardly moved, and a few by 1 eV or more. Those starts moved HSE06's vertical levels by 0.4 eV, and formation energies in both HSE06 and r²SCAN by 0.2, apart from two sites in Si₃N₄. Where we compared them, HSE06's gaps of such cells lay from about 1.5 eV under measured ones (SiO₂ and AlN) to about 1 over (Nb₂O₅), so whether a level near an edge is in a real film's gap isn't settled.", "check_against_measurements": "In HSE06, eleven vertical levels in amorphous oxides were 0.9 eV from measured absorption, photoemission and detrapping energies (root mean square), which misses our bar of 0.6, though an absorption also has the attraction that these leave out. The error in a change was 1.2 eV, against 2.1 for predicting none. HSE06's thermodynamic levels in two silicate glasses failed against redox potentials in melts: under 80% of pairs were in order, and changes were worse than predicting none. A melt compensates each charge and these cells don't, and the errors follow the defect's charge, by about 1 eV for each unit.", "definitions": "A level is the Fermi level at which two relaxed charges are equal in energy, whatever barrier lies between them. A vertical level keeps the atoms of its first charge, and has no attraction between electron and hole. Each method's edges are its own highest filled and lowest empty levels of the same cell with nothing added. They can be tail states, and they and the film's own traps can lie on the miscoordinated atoms that a fast quench leaves. U is the level at which a charge gains an electron less that at which it loses one. It is given only at sites where every carrier is on or beside the defect, and the spin on the Bi changes in both steps with no bond between anions made or broken, so its mean needn't be the difference of the mean levels. A carrier counts as spread if under about half of it lies in a sphere of 15 atoms' volume. So small a cell can't hold a shallow, hydrogen-like state. A state with no unpaired electron is spin-restricted. Each method has its own state of each charge, which is the lowest that it found, except that one with a spread carrier has to be 0.7 eV lower to count, and one with a carrier trapped elsewhere 0.5 eV. Charges that weren't tried can be lower, as the film itself can trap further carriers. A bond is any contact within 0.45 Å of the covalent radii's sum that no third atom bridges at over 80°. Formation energies have the Fermi level at the method's own valence edge, and exchange atoms with rhombohedral Bi and ω-Ti. They leave out what the glass itself gained, where undoing the defect shows a gain. If the Bi held all the change, its formal valence would be the charge plus 4.", "charges_tried": ["+1", "0", "−1", "−2"], "sites": 6, "levels": [{"charges": "+1/0", "above_valence_edge_in_hse06_ev": {"mean": 2.26, "standard_deviation": 0.26, "sites": 6}, "below_conduction_edge_in_hse06_ev": {"mean": 1.98, "standard_deviation": 0.27, "sites": 6}, "above_valence_edge_by_site_in_hse06_ev": [2.33, 1.85, 2.59, 2.07, 2.26, 2.44], "above_valence_edge_in_r2scan_ev": {"mean": 1.46, "standard_deviation": 0.22, "sites": 6}, "notes_on_hse06": ["At 1 of the 6 sites the spin changes on the atoms beside the Bi, and hardly on the Bi itself."]}, {"charges": "0/−1", "above_valence_edge_in_hse06_ev": {"mean": 1.52, "standard_deviation": 0.16, "sites": 6}, "below_conduction_edge_in_hse06_ev": {"mean": 2.72, "standard_deviation": 0.17, "sites": 6}, "above_valence_edge_by_site_in_hse06_ev": [1.53, 1.28, 1.68, 1.48, 1.71, 1.45], "above_valence_edge_in_r2scan_ev": {"mean": 0.85, "standard_deviation": 0.17, "sites": 6}, "notes_on_hse06": ["At 1 of the 6 sites the spin changes on the atoms beside the Bi, and hardly on the Bi itself."]}, {"charges": "−1/−2", "above_valence_edge_in_hse06_ev": {"mean": 3.63, "standard_deviation": 0.1, "sites": 6}, "below_conduction_edge_in_hse06_ev": {"mean": 0.61, "standard_deviation": 0.12, "sites": 6}, "above_valence_edge_by_site_in_hse06_ev": [3.57, 3.66, 3.57, 3.51, 3.8, 3.67], "above_valence_edge_in_r2scan_ev": {"mean": 2.93, "standard_deviation": 0.06, "sites": 6}, "notes_on_hse06": ["At all 6 sites a carrier lies mainly on the film's atoms beyond the defect's first neighbours at charge −2, in a trap that the film has anyway or that the defect made."]}, {"charges": "+1/−1", "above_valence_edge_in_hse06_ev": {"mean": 1.89, "standard_deviation": 0.2, "sites": 6}, "below_conduction_edge_in_hse06_ev": {"mean": 2.35, "standard_deviation": 0.21, "sites": 6}, "above_valence_edge_by_site_in_hse06_ev": [1.93, 1.57, 2.13, 1.78, 1.98, 1.94], "above_valence_edge_in_r2scan_ev": {"mean": 1.16, "standard_deviation": 0.18, "sites": 6}}], "vertical_levels": [{"from_charge": "+1", "to_charge": "0", "above_valence_edge_in_hse06_ev": {"mean": 3.42, "standard_deviation": 0.25, "sites": 6}, "below_conduction_edge_in_hse06_ev": {"mean": 0.82, "standard_deviation": 0.25, "sites": 6}, "above_valence_edge_by_site_in_hse06_ev": [3.56, 3.1, 3.72, 3.19, 3.36, 3.58]}, {"from_charge": "0", "to_charge": "+1", "above_valence_edge_in_hse06_ev": {"mean": 0.99, "standard_deviation": 0.27, "sites": 6}, "below_conduction_edge_in_hse06_ev": {"mean": 3.25, "standard_deviation": 0.29, "sites": 6}, "above_valence_edge_by_site_in_hse06_ev": [0.59, 0.77, 1.25, 0.97, 1.14, 1.22]}, {"from_charge": "0", "to_charge": "−1", "above_valence_edge_in_hse06_ev": {"mean": 2.77, "standard_deviation": 0.27, "sites": 6}, "below_conduction_edge_in_hse06_ev": {"mean": 1.47, "standard_deviation": 0.27, "sites": 6}, "above_valence_edge_by_site_in_hse06_ev": [3.17, 2.47, 2.89, 2.47, 2.73, 2.89]}, {"from_charge": "−1", "to_charge": "0", "above_valence_edge_in_hse06_ev": {"mean": 0.45, "standard_deviation": 0.22, "sites": 6}, "below_conduction_edge_in_hse06_ev": {"mean": 3.79, "standard_deviation": 0.22, "sites": 6}, "above_valence_edge_by_site_in_hse06_ev": [0.42, 0.16, 0.6, 0.63, 0.69, 0.22]}], "u_by_charge_in_hse06_ev": {"0": {"mean": -0.72, "standard_deviation": 0.21, "sites": 5}}, "states_in_hse06": [{"charge": "+1", "sites_where_it_is_the_lowest_of_the_charges_tried_somewhere_in_the_gap": 6, "sites_by_unpaired_electrons": {"0": 6}, "bonds_of_the_added_Bi": {"O": {"mean_number": 6.2, "mean_length_angstrom": 2.09}}, "formation_energy_in_r2scan_ev": {"mean": 6.39, "standard_deviation": 0.16, "sites": 6}}, {"charge": "0", "sites_by_where_its_carriers_lie": {"on or beside the defect": 6}, "sites_where_it_is_the_lowest_of_the_charges_tried_somewhere_in_the_gap": 0, "sites_by_unpaired_electrons": {"1": 6}, "sites_by_element_with_most_spin": {"O": 3, "Bi": 3}, "spin_on_the_added_Bi_where_the_state_has_unpaired_electrons": {"mean": 0.18, "standard_deviation": 0.07, "sites": 6}, "bonds_of_the_added_Bi": {"O": {"mean_number": 6.2, "mean_length_angstrom": 2.21}}, "formation_energy_in_r2scan_ev": {"mean": 7.85, "standard_deviation": 0.23, "sites": 6}}, {"charge": "−1", "sites_by_where_its_carriers_lie": {"on or beside the defect": 6}, "sites_where_it_is_the_lowest_of_the_charges_tried_somewhere_in_the_gap": 6, "sites_by_unpaired_electrons": {"0": 6}, "bonds_of_the_added_Bi": {"O": {"mean_number": 6.0, "mean_length_angstrom": 2.31}}, "formation_energy_in_r2scan_ev": {"mean": 8.7, "standard_deviation": 0.34, "sites": 6}}, {"charge": "−2", "sites_by_where_its_carriers_lie": {"some trapped elsewhere in the film": 6}, "sites_where_it_is_the_lowest_of_the_charges_tried_somewhere_in_the_gap": 6, "sites_by_unpaired_electrons": {"1": 6}, "sites_by_element_with_most_spin": {"Ti": 6}, "spin_on_the_added_Bi_where_the_state_has_unpaired_electrons": {"mean": 0.0, "standard_deviation": 0.0, "sites": 6}, "bonds_of_the_added_Bi": {"O": {"mean_number": 6.0, "mean_length_angstrom": 2.3}}, "formation_energy_in_r2scan_ev": {"mean": 11.63, "standard_deviation": 0.33, "sites": 6}}], "film": {"cells": 6, "atoms_in_a_cell": {"O": 72, "Ti": 36}, "atoms_of_all_its_cells_by_number_of_bonds_in_r2scan": {"O": {"2": 92, "3": 292, "4": 48}, "Ti": {"4": 3, "5": 57, "6": 137, "7": 19}}, "density_in_r2scan_rvv10_g_per_cm3": 3.85, "static_dielectric_constant_in_r2scan": 33.0, "electronic_dielectric_constant_in_r2scan": 5.6, "gap_in_hse06_ev": 4.24, "gap_in_r2scan_ev": 2.98, "cells_found_to_trap_one_hole_stably_with_nothing_added_in_hse06": "6 of 6", "level_of_that_hole_above_valence_edge_in_hse06_ev": {"mean": 1.12, "standard_deviation": 0.08, "sites": 6}, "cells_found_to_trap_one_electron_stably_with_nothing_added_in_hse06": "6 of 6", "level_of_that_electron_above_valence_edge_in_hse06_ev": {"mean": 3.54, "standard_deviation": 0.08, "sites": 6}}, "run_times": ["a batch of r²SCAN relaxations in our DFT code, 117 runs (108 atoms): 12 to 1,163 s each on 16 vCPUs (AMD EPYC, Intel Xeon).", "a batch of HSE06 relaxations in our DFT code, 43 runs (108 atoms): 41 to 910 s each on 16 vCPUs (AMD EPYC, Intel Xeon).", "a batch of HSE06 single points in our DFT code, 6 runs (108 atoms): 211 to 336 s each on 16 vCPUs (AMD EPYC, Intel Xeon)."]}